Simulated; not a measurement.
{"formula": "HfTi2B6", "space_group": "P6/mmm", "property": "plasma frequency and Fermi velocity", "method": {"name": "r²SCAN", "program": "The DFT code and BoltzTraP2 26.3.1", "known_error": "In our tests on 28 metals, its plasma frequencies missed the measured ones by 13% in the median and were mostly too high, most of all in the magnets Fe and FeSn, at 1.7 and 2.6 times the measured."}, "notes": ["BoltzTraP2 interpolated the bands from 1280 irreducible k-points. The sums over the Fermi surface are at 300 K, without spin–orbit coupling. The plasma frequency is Drude's, unscreened. All electrons are taken to have one mean free path λ, which isn't calculated. Correlations that make electrons heavier are left out."], "values": {"plasma_frequency_eV": 3.92, "rms_fermi_velocity_1e5_m_per_s": 6.91, "resistivity_times_mean_free_path_1e-16_ohm_m2": 23.1, "lowest_plasma_frequency_eV": 3.77, "highest_plasma_frequency_eV": 3.99, "resistivity_times_mean_free_path_along_best_axis_1e-16_ohm_m2": 21.8, "resistivity_times_mean_free_path_along_worst_axis_1e-16_ohm_m2": 26.1}, "structure": {"cell": {"a": 5.307, "c": 3.326}, "sites": [["Hf", "1a", 0, 0, 0], ["Ti", "2c", "1/3", "2/3", 0], ["B", "6k", 0.3371, 0, 0.5]], "relaxed_in": "r²SCAN", "starting_structure": "a calculated one from the Alexandria database"}, "ground_state": {"method": "r²SCAN", "program": "dft", "energy_above_hull_meV_per_atom": 23, "magnetic_order": "none"}, "notes_on_the_results": {"notes": ["The plasma frequency is 3.99 eV in the ab plane and 3.77 along c, with a root mean square of 3.92. On their own k-mesh, these sums have 0.11 states per eV and atom at the Fermi level.", "The resistivity times λ is 21.8 × 10⁻¹⁶ Ω m² in the ab plane and 26.1 along c, with a harmonic mean of 23.1."]}, "run_times": {"this_property": ["r²SCAN single point with band energies, 2 runs (9 atoms, 768 k-points): 10 s (bands at 96 k-points) and 13 s (bands at 220 k-points) on 4 vCPUs (AMD EPYC).", "r²SCAN single point with band energies, 5 runs (9 atoms, 768 k-points): from 8 s to 11 s (both of those: bands at 320 k-points) on 16 vCPUs, summing to 47 s.", "BoltzTraP2, band interpolation and Boltzmann transport, 4 runs (9 atoms, 3 bands): from 8 s (96 irreducible k-points) to 23 s (1,280 irreducible k-points) on 4 vCPUs (AMD EPYC), summing to 49 s.", "Together these used 17 vCPU-minutes."]}}